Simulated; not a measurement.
{"title": "Dissociative adsorption, on bare Ir(111): N₂H₄ dissociates at a bond to H", "sort": "dissociative adsorption", "process": "Steps of this sort occur in chemical vapour and atomic layer deposition. These molecules and this surface are one of many combinations that were calculated for comparison, and need not be a working process.", "equation": "N₂H₄ → NHNH₂* + H*", "notation": "A star marks what is bound to the surface.", "surface": "bare Ir(111)", "molecules": ["N₂H₄, hydrazine"], "series": [{"series": "on several surfaces: N₂H₄ dissociates at a bond to H", "what_changes": "the surface", "here": "bare Ir(111)"}, {"series": "on bare Ir(111): HY dissociates at a bond to H", "what_changes": "the molecule HY", "here": "N₂H₄"}], "method": {"slab": "The slab was cut from the bulk crystal, with 4 atomic layers. The lowest 2 are held at the bulk's places. The cell has r²SCAN+rVV10's own lattice constants. For this record DFT relaxed all but the 32 held atoms of the slab's 64 (Ir₆₄), in a periodic cell of 10.84 by 10.84 Å at 120° (1.02 nm²) that is 22.5 Å high.", "dft": "Plane-wave PAW DFT in our DFT code, with a cutoff of 570 eV (around which the plane waves fade out), a 3×3 mesh of k-points shifted from Γ by 0.5 and 0.5 of a step, Gaussian smearing of 0.2 eV and a dipole correction. Each gas is one molecule in a box, at the same cutoff. Structures were converged on r²SCAN+rVV10's own forces, to 0.03 eV/Å unless a doubt says otherwise, by our optimiser, in which a learned potential only chooses the next point. Each energy is then a single point with a search for lower electronic states, magnetic ones included. The values in rev-vdW-DF2 and RPBE are such single points on r²SCAN+rVV10's structures, and not those methods' own minima or saddles. RPBE has no dispersion term, so can put a state that dispersion binds, as it does a large adsorbed molecule, far too high.", "search": "Paths were searched with the potential PET-MAD (PET-MAD-S 1.6, learned from r²SCAN without spin), with D3(BJ) added. From 2 choices of reacting atoms it relaxed 216 poses with the bonds half made, tried to climb from 28 of them to saddles, and drove the bonds from 20 other starts, and found 48 paths, repeats included. The choices were of these sorts: over one Ir atom; with the molecule's H brought to an Ir atom bonded to nine Ir, and its N to an Ir atom bonded to nine Ir. A second learned potential made 152 further searches for saddles and relaxed 200 poses of the adsorbed gas. 5 of the lowest paths were then tried in DFT. The record gives one that runs downhill from the gas if there is one, and otherwise the lowest, preferring those without side reactions. Each saddle has a negative curvature in DFT, and was followed down on both sides. A lower path, or another reaction altogether, may exist. Any barrier between the gas and the path's start wasn't searched for in DFT.", "zero_point_terms": "They are harmonic, from the vibrations of 8 atoms at and around the reacting bonds, with all the others held. Each is for r²SCAN+rVV10's own states, and needn't suit a method whose value is between others.", "warnings": "The optimiser's points go through the program's interface for dynamics, which can warn of a trajectory's energy whenever the search jumps to an unrelated structure. A real change of electronic state at a given structure shows against its single point, and is then listed as a doubt."}, "known_errors": ["This sort of step missed our check against measurements. Against 10 barriers from the gas to the dissociation of H₂, CH₄ and NH₃ on elemental metals, derived from experiments, r²SCAN+rVV10 was off by 0.34 eV on average (55% of their mean size), and too low in 9. Of 24 differences over 0.3 eV between those cases, r²SCAN+rVV10 had the right sign in 24, and was off by 0.26 eV (35%) on average. Most of the references are for a rigid face, where ours relaxes. That of H₂ on Ru is on the way in from the gas, where ours is a later saddle. No precursor was checked.", "In 97 random steps of this kind, searched with one potential, a second search with twice the tries found a path more than 0.1 eV lower, or one with no barrier, in 16, where barriers averaged 0.9 eV. Three slower ones hadn't ended, and neither search can find a mechanism that wasn't among its routes.", "On our structures, mostly of non-metals, VASP's single points repeated 133 of r²SCAN+rVV10's barriers to 0.008 eV on average (1% of their mean size), and 159 reaction energies to 0.012 eV (1%). A finer k-mesh moved such values by under 0.01 eV on average (under 1%), and by 0.17 eV at most.", "Energies are electronic ones, extrapolated to no smearing, with no zero-point, thermal or entropy terms and no spin–orbit coupling. They hold for this slab and coverage, and the slab's size wasn't varied for this case."], "reacting_bonds": {"site_and_mechanism": "with the molecule's H brought to an Ir atom bonded to nine Ir, and its N to an Ir atom bonded to nine Ir (as the search began, since a pair that it drew together doesn't meet on the path)", "bonds_to_break": ["H67–N65"], "pairs_that_the_search_drew_together": ["H67–Ir52", "N65–Ir51"]}, "outcome": "One saddle was found on the path.", "values": [{"quantity": "barrier", "definition": "The energy of the saddle less that of the path's start.", "eV": {"r²SCAN+rVV10": 0.76, "rev-vdW-DF2": 0.71, "RPBE": 0.75}, "agreement": "The slab's 2 methods with dispersion span 0.05 eV, or 7% of r²SCAN+rVV10's value.", "zero_point_term_to_add_eV": {"r²SCAN+rVV10": -0.21}}, {"quantity": "saddle's energy from the gas", "definition": "The energy of the saddle less that of the reactants apart. It's negative where the saddle lies below the gas's level.", "eV": {"r²SCAN+rVV10": -1.09, "rev-vdW-DF2": -0.88, "RPBE": 0.13}, "agreement": "The slab's 2 methods with dispersion agree on the sign, and span 0.21 eV, or 19% of r²SCAN+rVV10's value. RPBE, without dispersion, has the opposite sign to r²SCAN+rVV10.", "zero_point_term_to_add_eV": {"r²SCAN+rVV10": -0.11}}, {"quantity": "reverse barrier", "definition": "The energy of the saddle less that of the path's end.", "eV": {"r²SCAN+rVV10": 0.64, "rev-vdW-DF2": 0.56, "RPBE": 0.6}, "agreement": "The slab's 2 methods with dispersion span 0.08 eV, or 12% of r²SCAN+rVV10's value.", "zero_point_term_to_add_eV": {"r²SCAN+rVV10": -0.06}}, {"quantity": "adsorption energy", "definition": "The energy of the path's start less that of the reactants apart. It's negative where the gas binds, before it reacts. Only places near the reacting sites were searched.", "eV": {"r²SCAN+rVV10": -1.85, "rev-vdW-DF2": -1.59, "RPBE": -0.62}, "agreement": "The slab's 2 methods with dispersion agree on the sign, and span 0.26 eV, or 14% of r²SCAN+rVV10's value. RPBE, without dispersion, has the same sign as r²SCAN+rVV10.", "zero_point_term_to_add_eV": {"r²SCAN+rVV10": 0.1}}, {"quantity": "reaction energy", "definition": "The energy of the path's end less that of the reactants apart. It's negative where the step releases energy. The product is the minimum in which this path ends, and may not be the lowest.", "eV": {"r²SCAN+rVV10": -1.73, "rev-vdW-DF2": -1.45, "RPBE": -0.47}, "agreement": "The slab's 2 methods with dispersion agree on the sign, and span 0.28 eV, or 16% of r²SCAN+rVV10's value. RPBE, without dispersion, has the same sign as r²SCAN+rVV10.", "zero_point_term_to_add_eV": {"r²SCAN+rVV10": -0.05}}, {"quantity": "reaction energy to the lowest product found", "definition": "The same equation's energy, to the lowest product of a separate search over sites and conformers, which a learned potential proposed and DFT relaxed. No path to that product was calculated. This case's series take this value. Its route or site, before it relaxed: with the molecule's H brought to an Ir atom bonded to nine Ir, and its N to an Ir atom bonded to nine Ir. In it N65 is bonded to H68, N66, Ir63 and Ir51; H67 is bonded to Ir52.", "eV": {"r²SCAN+rVV10": -2.16, "rev-vdW-DF2": -1.82, "RPBE": -0.75}, "agreement": "The slab's 2 methods with dispersion agree on the sign, and span 0.34 eV, or 16% of r²SCAN+rVV10's value. RPBE, without dispersion, has the same sign as r²SCAN+rVV10."}], "rate_constants": {"about": "log₁₀ of rates in s⁻¹ over one saddle at one site, by harmonic transition-state theory. Each takes its method's energies, and r²SCAN+rVV10's quantum vibrations of the atoms that the zero-point terms cover, with those under 50 cm⁻¹ raised to that. The spread is that of the methods with dispersion. It isn't the whole error, since tunnelling, other paths, anharmonic motion and the other atoms' entropy are left out. None is given where a barrier is too low for the theory, or from a molecule that the method binds by under 3kT. They haven't been checked against measurements, and aren't rates of growth or etching.", "tables": [{"of": "From the path's start over the saddle. The molecule can desorb instead, so this doesn't rank gases by how readily they react.", "rates": [{"celsius": 100, "log10_per_second": {"r²SCAN+rVV10": 4.9, "rev-vdW-DF2": 5.6, "RPBE": 5.1}, "spread_in_decades": 0.7}, {"celsius": 200, "log10_per_second": {"r²SCAN+rVV10": 6.5, "rev-vdW-DF2": 7.1, "RPBE": 6.7}, "spread_in_decades": 0.6}, {"celsius": 300, "log10_per_second": {"r²SCAN+rVV10": 7.6, "rev-vdW-DF2": 8.1, "RPBE": 7.7}, "spread_in_decades": 0.5}, {"celsius": 400, "log10_per_second": {"r²SCAN+rVV10": 8.4, "rev-vdW-DF2": 8.8, "RPBE": 8.5}, "spread_in_decades": 0.4}]}, {"of": "Backwards from the path's end over the saddle.", "rates": [{"celsius": 100, "log10_per_second": {"r²SCAN+rVV10": 4.8, "rev-vdW-DF2": 5.8, "RPBE": 5.2}, "spread_in_decades": 1.0}, {"celsius": 200, "log10_per_second": {"r²SCAN+rVV10": 6.5, "rev-vdW-DF2": 7.2, "RPBE": 6.8}, "spread_in_decades": 0.7}, {"celsius": 300, "log10_per_second": {"r²SCAN+rVV10": 7.6, "rev-vdW-DF2": 8.2, "RPBE": 7.9}, "spread_in_decades": 0.6}, {"celsius": 400, "log10_per_second": {"r²SCAN+rVV10": 8.3, "rev-vdW-DF2": 8.9, "RPBE": 8.6}, "spread_in_decades": 0.6}]}]}, "states": {"about": "All of these are r²SCAN+rVV10's, unless a key names another method. An atom's number is its place in the cell, and a bonded neighbour is any atom within about 1.3 times the sum of the covalent radii, which at a saddle can be a mere contact. Energies count from the surface before the step, with any arriving gas far away. An imaginary wavenumber is from DFT's curvature along a direction that the optimiser's model gave, so its size is a lower limit. Stiff vibrations are the harmonic ones above 1300 cm⁻¹, of the atoms around the reacting bonds alone. Where a molecule has no bound empty level, its LUMO is a state of its box. A d band's centre is taken from 10 eV below the Fermi level to 5 eV above. The dipole is the whole cell's, and is positive where its positive end is on top.", "in_order": [{"state": "the surface before the step", "is": "a minimum", "bonded_neighbours_Å": {"Ir51": "9 Ir at 2.68 to 2.71", "Ir52": "9 Ir at 2.68 to 2.71"}, "bader_charges_e": {"Ir51": -0.07, "Ir52": -0.07}, "work_function_eV": 5.63, "d_band_centres_from_the_fermi_level_eV": {"Ir51": -2.39, "Ir52": -2.39}, "dipole_e_Å": 0.01}, {"state": "the arriving gas", "is": "a molecule of N₂H₄", "lengths_Å": {"H67–N65": 1.02}, "stiff_vibrations_per_cm": [1304, 1337, 1673, 1687, 3440, 3453, 3546, 3553], "bonded_neighbours_Å": {"N65": "H68 1.01, H67 1.02, N66 1.43", "H67": "N65 1.02"}, "bader_charges_e": {"N65": -0.69, "H67": 0.33}, "homo_lumo_gap_eV": {"r²SCAN+rVV10": 5.77}}, {"state": "the path's start", "is": "a minimum", "energy_eV": -1.85, "lengths_Å": {"H67–N65": 1.02, "H67–Ir52": 3.13, "N65–Ir51": 3.72}, "stiff_vibrations_per_cm": [1377, 1565, 1585, 3384, 3394, 3483, 3493], "bonded_neighbours_Å": {"Ir51": "9 Ir at 2.67 to 2.73", "Ir52": "9 Ir at 2.66 to 2.76", "N65": "H68 1.02, H67 1.02, N66 1.48, Ir56 2.14", "H67": "N65 1.02"}, "bader_charges_e": {"Ir51": -0.12, "Ir52": -0.15, "N65": -0.7, "H67": 0.43, "sum over the atoms from the gas": 0.31}, "work_function_eV": 3.93, "dipole_e_Å": 0.97, "other_bonds_since_the_reactants": "Ir53–N66 and Ir56–N65 formed"}, {"state": "the saddle", "is": "a saddle", "energy_eV": -1.09, "lengths_Å": {"H67–N65": 1.47, "H67–Ir52": 1.74, "N65–Ir51": 3.55}, "imaginary_wavenumber_per_cm": 1066, "stiff_vibrations_per_cm": [1327, 1590, 3380, 3411, 3469], "bonded_neighbours_Å": {"Ir51": "9 Ir at 2.66 to 2.75", "Ir52": "H67 1.74, 9 Ir at 2.66 to 2.79", "N65": "H68 1.02, N66 1.44, Ir56 2.08", "H67": "Ir52 1.74"}, "bader_charges_e": {"Ir51": -0.07, "Ir52": -0.15, "N65": -0.66, "H67": 0.19, "sum over the atoms from the gas": 0.05}, "work_function_eV": 4.41, "dipole_e_Å": 0.7, "other_bonds_since_the_reactants": "Ir53–N66 and Ir56–N65 formed"}, {"state": "the path's end", "is": "a minimum", "energy_eV": -1.73, "lengths_Å": {"H67–N65": 2.84, "H67–Ir52": 1.59, "N65–Ir51": 3.84}, "stiff_vibrations_per_cm": [1422, 1581, 2163, 3405, 3413, 3498], "bonded_neighbours_Å": {"Ir51": "9 Ir at 2.66 to 2.75", "Ir52": "H67 1.59, 9 Ir at 2.68 to 2.78", "N65": "H68 1.02, N66 1.45, Ir56 2.04", "H67": "Ir52 1.59"}, "bader_charges_e": {"Ir51": -0.06, "Ir52": -0.02, "N65": -0.61, "H67": -0.11, "sum over the atoms from the gas": -0.2}, "work_function_eV": 4.73, "dipole_e_Å": 0.51, "other_bonds_since_the_reactants": "Ir53–N66 and Ir56–N65 formed"}]}, "structures": {"about": "Positions in Å of the reacting groups and the atoms that hold them, with the vacuum along +z. The slab is periodic in its plane, so two bonded atoms may be printed a cell apart. The minima and saddles are r²SCAN+rVV10's.", "the path's start": "Ir51 2.70 1.55 12.57; Ir52 1.31 3.89 12.55; Ir53 2.71 6.26 12.63; Ir56 4.07 3.92 12.64; N65 3.74 4.44 14.68; N66 3.06 5.75 14.68; H67 3.12 3.75 15.11; H68 4.61 4.51 15.21; H69 3.68 6.44 15.10; H70 2.19 5.68 15.22", "the saddle": "Ir51 2.71 1.54 12.56; Ir52 1.31 3.87 12.61; Ir53 2.72 6.27 12.63; Ir56 4.08 3.93 12.66; N65 3.44 4.35 14.60; N66 3.07 5.75 14.66; H67 2.14 3.83 14.14; H68 4.01 4.09 15.40; H69 3.84 6.32 15.02; H70 2.24 5.87 15.23", "the path's end": "Ir51 2.72 1.56 12.56; Ir52 1.31 3.88 12.63; Ir53 2.72 6.27 12.64; Ir56 4.09 3.93 12.69; N65 3.94 4.55 14.62; N66 3.09 5.72 14.65; H67 1.24 3.76 14.21; H68 4.85 4.86 14.96; H69 3.50 6.48 15.19; H70 2.20 5.45 15.06"}, "run_times": ["search for the step's paths with the learned potential PET-MAD and D3(BJ) (70 atoms): 1,425 s on 16 vCPUs (AMD EPYC).", "first guesses at the step's saddles with the learned potential PET-MAD and D3(BJ) (70 atoms): 159 s on 16 vCPUs (Intel Xeon).", "searches for saddles and their ends with a learned potential, and not DFT, 3 runs (70 atoms): 19 to 105 s each on one shared H100.", "turning groups about their bonds, with no energies: 2 s on 4 vCPUs (AMD EPYC).", "relaxations with a learned potential, and not DFT, 2 runs (70 atoms): 17 to 50 s each on one shared H100.", "checks of the proposed structures with the learned potential PET-MAD and D3(BJ), 2 runs (70 atoms): 12 to 83 s each on 8 vCPUs (AMD EPYC).", "r²SCAN+rVV10 relaxation in our DFT code, with the learned potential PET-MAD choosing the steps, 7 runs (64 to 70 atoms): 104 to 530 s each on 16 vCPUs (AMD EPYC, Intel Xeon).", "r²SCAN+rVV10 single point in our DFT code, with a search for lower electronic states, 10 runs (64 to 70 atoms): 474 to 1,359 s each on 16 vCPUs (AMD EPYC, Intel Xeon).", "r²SCAN+rVV10 relaxation of a molecule in our DFT code, with the learned potential PET-MAD choosing the steps (6 atoms): 45 s on 8 vCPUs (Intel Xeon).", "r²SCAN+rVV10 single point of a molecule in our DFT code, with a search for lower electronic states (6 atoms): 23 s on 8 vCPUs (AMD EPYC).", "r²SCAN+rVV10 search for saddles and their ends in our DFT code, with the learned potential PET-MAD choosing the steps (70 atoms): 7,022 s on 16 vCPUs (Intel Xeon).", "search for the lowest product with the learned potential PET-MAD and D3(BJ) (70 atoms): 312 s on 16 vCPUs (AMD EPYC).", "rev-vdW-DF2 single point in our DFT code, with a search for lower electronic states, 2 runs (64 to 70 atoms): 271 to 397 s each on 16 vCPUs (AMD EPYC).", "RPBE single point in our DFT code, with a search for lower electronic states, 2 runs (64 to 70 atoms): 364 to 750 s each on 16 vCPUs (Intel Xeon).", "rev-vdW-DF2 single point of a molecule in our DFT code, with a search for lower electronic states (6 atoms): 22 s on 8 vCPUs (AMD EPYC).", "RPBE single point of a molecule in our DFT code, with a search for lower electronic states (6 atoms): 11 s on 8 vCPUs (AMD EPYC).", "rev-vdW-DF2 single points on 3 structures in our DFT code, with a search for lower electronic states (70 atoms): 1,002 s on 16 vCPUs (Intel Xeon).", "RPBE single points on 3 structures in our DFT code, with a search for lower electronic states (70 atoms): 772 s on 16 vCPUs (AMD EPYC).", "r²SCAN+rVV10 force constants by finite differences in our DFT code, 4 runs (64 to 70 atoms): 375 to 5,975 s each on 16 vCPUs (AMD EPYC, Intel Xeon).", "r²SCAN+rVV10 force constants by finite differences in our DFT code (6 atoms): 117 s on 8 vCPUs (AMD EPYC)."]}